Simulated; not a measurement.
{"material": "P4/mmm Sr₂Nb₅O₉(001) on P6₃/mmc Hf₃Al₃C₅(0001)", "family": "joints between two conductors", "design": {"substrate": "Hf3Al3C5", "film": "Sr2Nb5O9", "fit": 1}, "method": "One abrupt interface between two stoichiometric slabs in vacuum, at 0 K, with the film strained to the substrate. Indices are on the axes of each space group's standard setting. Each crystal was relaxed beforehand in r²SCAN+rVV10 in VASP. The learned potential PET-MAD ranked its faces and endings, and with D3 chose the arrangement, and but for magnetic metals and some other magnets set the film's thinning and inner displacements and each slab's far face, which DFT holds as they are. r²SCAN+rVV10 in our DFT code (PAW, 480 eV, dipole correction) relaxed up to 6 Å on each side of the interface, and the same atoms of each slab alone, for up to three pairs of endings. The values are those of the pair with the highest work of separation less the cost of its two cuts, which is the potential's less what the bare slabs gain in DFT.", "check_against_measurements": {"summary": "The works were compared with published values for 30 pairs. The 6 pairs of solid elements, whose values rest on estimated surface energies, were 0.27 J/m² off (root mean square), but the 24 of a metal on a carbide, nitride or boride, mostly measured as liquid drops and then raised by 28% (the median by which the solid metals' calculated surface energies exceed their liquids' measured surface tensions), were 1.3 J/m² too high on average, and their differences hardly beat predicting none (1.15 against 1.26 J/m²). The work functions of 41 faces, nearly all of elements, were 0.31 eV off, and 0.11 eV too low on average. Works between other compounds, and the distance, are unchecked. About a fifth of the library was added after this comparison: most of its magnets, ordered alloys and semimetals, every crystal of over 24 atoms, and those with Pr, Nd or a noble gas.", "properties": {"work of separation": {"bar": "missed, with an error in a change of 1.18 J/m², against a bar of 0.45 and 1.44 for predicting no change", "least_change_taken_as_resolved": "1.45 J/m²"}, "contact potential": {"bar": "missed, with an error in a change of 0.41 eV, against a bar of 0.30 and 0.82 for predicting no change", "least_change_taken_as_resolved": "0.45 eV"}}}, "warnings": ["Nothing tests how far the two crystals would react in time, or whether this interface could be grown. Other faces, endings or oxygen contents can give very different values."], "caution": "Some of these results are doubtful; see the notes after them.", "substrate": {"formula": "Hf3Al3C5", "space_group": "P6_3/mmc", "lattice_lengths_A": [3.312, 3.312, 27.327], "face": "(0001)", "cells_in_the_ending": 1, "outer_planes_before_relaxing": "Al, C at 0.7 Å, Hf at 2.2 Å", "on_the_relaxed_bare_face": "each element's outermost atom lies at a depth of 0.0 Å for Al, 0.6 Å for C and 2.2 Å for Hf", "bare_work_function_eV": 3.28}, "film": {"formula": "Sr2Nb5O9", "space_group": "P4/mmm", "lattice_lengths_A": [4.14, 4.14, 12.001], "face": "(001)", "cells_in_the_ending": 1, "outer_planes_before_relaxing": "NbO₂, Nb₂O at 2.1 Å", "on_the_relaxed_bare_face": "each element's outermost atom lies at a depth of 0.0 Å for O, 0.1 Å for Nb and 5.9 Å for Sr", "note": "The lattice lengths are the unstrained crystal's, and the bare levels the strained film's.", "bare_work_function_eV": 2.98}, "fit": "5 cells of Sr₂Nb₅O₉(001) on 9 of Hf₃Al₃C₅(0001), with [110] along [1-100], in 85.5 Å² and 179 atoms; the film is strained by +1.8% and −2.0% in the plane and +0.2% along its normal", "values": {"work_of_separation_J_per_m2": 2.1, "shortest_distance_across_A": 1.88, "contact_potential_eV": -0.31}, "standard_errors": {}, "definitions": {"work_of_separation_J_per_m2": "The energy to part the interface into two relaxed slabs, with the film still strained.", "shortest_distance_across_A": "The shortest distance between an atom of the substrate and one of the film.", "contact_potential_eV": "The film's work function less the substrate's, on the bare faces that join."}, "search": ["the learned potential PET-MAD, with D3's dispersion, relaxed 32 placings of 4 pairs of endings, and has a work of separation of 2.19 J/m² for this one", "Hf₃Al₃C₅ ends, before relaxing and in one cell of its face, in Al, C at 0.7 Å, Hf at 2.2 Å", "Sr₂Nb₅O₉ ends, before relaxing and in one cell of its face, in NbO₂, Nb₂O at 2.1 Å"], "other_endings": ["in the same DFT with Hf₃Al₃C₅ ending in AlC, Al at 2.0 Å, C at 2.7 Å and Sr₂Nb₅O₉ ending in SrO, NbO₂ at 2.0 Å, which ranks 0.67 J/m² behind: contact potential −2.92 eV and work of separation 1.48 J/m², with a bare work function of 4.30 eV for Hf₃Al₃C₅, a bare work function of 1.39 eV for Sr₂Nb₅O₉ and O–Al nearest across (its joined cell's furthest atom, of Al, moved 0.57 Å)", "in the same DFT with Hf₃Al₃C₅ ending in AlC, Al at 2.0 Å, C at 2.7 Å, which ranks 0.75 J/m² behind: contact potential −1.33 eV and work of separation 1.41 J/m², with a bare work function of 4.30 eV for Hf₃Al₃C₅ and O–Al nearest across (its joined cell's furthest atom, of Al, moved 0.45 Å)"], "bonding": "shortest distance across 1.88 Å (O–Al, the film's atom first); contacts within 1.17 times their covalent radii and 0.7 Å of both atoms' shortest: O–Al 9.4 per nm² at 1.88–2.01 Å, Nb–Al 1.2 per nm² at 2.56 Å, Nb–C 4.7 per nm² at 2.67–2.77 Å", "structure": {"cell_A": [[0.0, 5.737, 0.0], [-14.905, -2.868, 0.0], [0.0, 0.0, 38.4]], "symbols": "Al C Al C Hf C Hf C Hf C Al Al C Al C Hf C Hf C Hf C Al Al C Al C Hf C Hf C Hf C Al Al C Al C Hf C Hf C Hf C Al Al C Al C Hf C Hf C Hf C Al Al C Al C Hf C Hf C Hf C Al Al C Al C Hf C Hf C Hf C Al Al C Al C Hf C Hf C Hf C Al Al C Al C Hf C Hf C Hf C Al Sr O Nb O O O Sr O O Nb Nb Nb O Nb O O Sr O Nb O O O Sr O O Nb Nb Nb O Nb O O Sr O Nb O O O Sr O O Nb Nb Nb O Nb O O Sr O Nb O O O Sr O O Nb Nb Nb O Nb O O Sr O Nb O O O Sr O O Nb Nb Nb O Nb O O", "substrate_atoms": 99, "positions_from_the_learned_potential_A": [[-13.25, -0.0, 7.21], [-11.6, 0.95, 7.43], [-11.59, 0.96, 9.39], [-13.25, 0.0, 10.3], [-13.25, 1.91, 11.68], [-11.59, 0.96, 12.97], [-13.25, -0.0, 14.29], [-13.24, 1.9, 15.67], [-11.62, 0.96, 16.91], [-13.2, -0.03, 18.34], [-13.46, 1.76, 19.13], [-9.94, -0.0, 7.21], [-8.28, 0.95, 7.43], [-8.28, 0.96, 9.39], [-9.94, 0.0, 10.3], [-9.94, 1.91, 11.68], [-8.28, 0.96, 12.97], [-9.94, 0.0, 14.31], [-9.95, 1.92, 15.69], [-8.3, 0.97, 16.93], [-9.87, 0.05, 18.62], [-10.04, 2.02, 19.22], [-11.6, 2.87, 7.21], [-9.94, 3.82, 7.43], [-9.94, -1.91, 9.39], [-11.59, 2.87, 10.3], [-11.59, -0.96, 11.68], [-9.94, -1.91, 12.97], [-11.59, 2.87, 14.3], [-11.58, -0.95, 15.69], [-9.92, 3.82, 16.9], [-11.74, 2.89, 18.54], [-11.58, -0.89, 19.16], [-6.63, -0.0, 7.21], [-4.97, 0.95, 7.43], [-4.97, 0.96, 9.39], [-6.62, 0.0, 10.3], [-6.63, 1.91, 11.68], [-4.97, 0.96, 12.97], [-6.62, 0.0, 14.31], [-6.63, 1.9, 15.68], [-4.95, 0.97, 16.92], [-6.62, -0.03, 18.4], [-6.61, 1.83, 19.06], [-8.28, 2.87, 7.21], [-6.63, 3.82, 7.43], [-6.62, 3.83, 9.39], [-8.28, 2.87, 10.3], [-8.28, -0.96, 11.68], [-6.62, 3.82, 12.97], [-8.28, 2.87, 14.3], [-8.3, -0.96, 15.69], [-6.63, 3.83, 16.88], [-8.33, 2.85, 18.4], [-8.19, -1.03, 19.17], [-3.32, -0.0, 7.21], [-1.66, 0.95, 7.43], [-1.65, 0.96, 9.39], [-3.31, 0.0, 10.3], [-3.31, 1.91, 11.68], [-1.66, 0.96, 12.97], [-3.31, 0.0, 14.31], [-3.3, 1.92, 15.69], [-1.63, 0.96, 16.9], [-3.38, 0.05, 18.62], [-3.2, 2.02, 19.22], [-4.97, 2.87, 7.21], [-3.31, 3.82, 7.43], [-3.31, 3.83, 9.39], [-4.97, 2.87, 10.3], [-4.97, 4.78, 11.68], [-3.31, 3.82, 12.97], [-4.97, 2.87, 14.3], [-4.96, 4.78, 15.68], [-3.33, 3.82, 16.9], [-4.92, 2.85, 18.39], [-5.07, 4.7, 19.17], [-0.0, 5.73, 7.21], [-13.25, -1.92, 7.43], [-13.25, -1.91, 9.39], [-14.9, -2.87, 10.3], [-0.0, 1.91, 11.68], [-13.25, -1.91, 12.97], [-0.0, 5.74, 14.29], [-0.01, 1.9, 15.67], [-13.23, -1.93, 16.88], [-0.05, 5.71, 18.34], [-14.7, -1.11, 19.13], [-1.66, 2.87, 7.21], [-0.0, 3.82, 7.43], [-14.9, 0.96, 9.39], [-1.66, 2.87, 10.3], [-1.66, 4.78, 11.68], [0.0, 3.82, 12.97], [-1.66, 2.87, 14.3], [-1.67, 4.79, 15.69], [-0.02, 3.81, 16.88], [-1.51, 2.89, 18.55], [-1.68, 4.85, 19.16], [-6.61, 0.26, 30.86], [-6.67, 3.09, 31.19], [-6.64, 3.12, 29.24], [-5.14, 1.69, 29.24], [-8.13, 1.68, 29.24], [-6.65, 3.1, 27.29], [-6.63, 0.25, 27.06], [-5.14, 1.68, 25.41], [-8.14, 1.68, 25.42], [-6.64, 3.11, 25.21], [-5.17, 1.68, 23.28], [-8.11, 1.68, 23.28], [-6.64, 0.22, 23.33], [-6.64, 3.05, 21.34], [-5.22, 1.6, 21.19], [-8.07, 1.6, 21.2], [-12.58, 0.26, 30.86], [-12.63, 3.09, 31.19], [-12.6, 3.12, 29.24], [-11.11, 1.69, 29.24], [-14.09, 1.68, 29.24], [-12.61, 3.1, 27.29], [-12.59, 0.25, 27.06], [-11.12, 1.68, 25.33], [-14.09, 1.68, 25.29], [-12.61, 3.11, 25.16], [-11.11, 1.72, 23.18], [-14.06, 1.68, 23.13], [-12.61, 0.25, 23.23], [-12.51, 3.12, 21.21], [-10.82, 1.9, 21.04], [-13.94, 1.57, 20.97], [-9.6, 3.13, 30.86], [-9.65, 0.22, 31.19], [-9.62, 0.25, 29.24], [-8.13, -1.18, 29.24], [-11.11, -1.19, 29.24], [-9.63, 0.24, 27.29], [-9.61, 3.12, 27.06], [-8.13, -1.19, 25.35], [-11.13, -1.18, 25.31], [-9.63, 0.24, 25.19], [-8.14, -1.2, 23.23], [-11.13, -1.17, 23.18], [-9.62, 3.12, 23.32], [-9.58, 0.25, 21.26], [-8.14, -1.23, 21.02], [-11.26, -0.99, 21.0], [-3.63, 3.13, 30.86], [-3.69, 0.22, 31.19], [-3.66, 0.25, 29.24], [-2.16, 4.55, 29.24], [-5.15, 4.54, 29.24], [-3.67, 0.24, 27.29], [-3.65, 3.12, 27.06], [-2.15, 4.56, 25.31], [-5.15, 4.55, 25.35], [-3.65, 0.25, 25.19], [-2.14, 4.56, 23.18], [-5.13, 4.54, 23.22], [-3.66, 3.12, 23.32], [-3.69, 0.25, 21.26], [-2.01, 4.75, 21.0], [-5.14, 4.5, 21.02], [-0.65, 0.26, 30.86], [-0.71, 3.09, 31.19], [-0.67, 3.12, 29.24], [-14.09, -1.18, 29.24], [-2.17, 1.68, 29.24], [-0.69, 3.1, 27.29], [-0.66, 0.25, 27.06], [-14.09, -1.19, 25.29], [-2.15, 1.68, 25.32], [-0.67, 3.11, 25.16], [-14.12, -1.19, 23.13], [-2.16, 1.72, 23.18], [-0.67, 0.25, 23.22], [-0.76, 3.12, 21.21], [-14.24, -1.3, 20.97], [-2.46, 1.9, 21.04]], "relaxed_positions_A": [[-13.25, -0.0, 7.21], [-11.6, 0.95, 7.43], [-11.59, 0.96, 9.39], [-13.25, 0.0, 10.3], [-13.25, 1.91, 11.68], [-11.59, 0.96, 12.97], [-13.25, -0.0, 14.29], [-13.24, 1.9, 15.67], [-11.63, 0.96, 16.91], [-13.2, -0.05, 18.37], [-13.45, 1.75, 19.15], [-9.94, -0.0, 7.21], [-8.28, 0.95, 7.43], [-8.28, 0.96, 9.39], [-9.94, 0.0, 10.3], [-9.94, 1.91, 11.68], [-8.28, 0.96, 12.97], [-9.94, 0.0, 14.31], [-9.95, 1.92, 15.69], [-8.29, 0.97, 16.93], [-9.86, 0.04, 18.63], [-10.05, 2.0, 19.21], [-11.6, 2.87, 7.21], [-9.94, 3.82, 7.43], [-9.94, -1.91, 9.39], [-11.59, 2.87, 10.3], [-11.59, -0.96, 11.68], [-9.94, -1.91, 12.97], [-11.59, 2.87, 14.3], [-11.58, -0.95, 15.69], [-9.91, 3.82, 16.9], [-11.74, 2.88, 18.56], [-11.56, -0.9, 19.17], [-6.63, -0.0, 7.21], [-4.97, 0.95, 7.43], [-4.97, 0.96, 9.39], [-6.62, 0.0, 10.3], [-6.63, 1.91, 11.68], [-4.97, 0.96, 12.97], [-6.62, 0.0, 14.3], [-6.62, 1.91, 15.68], [-4.96, 0.97, 16.93], [-6.62, -0.03, 18.41], [-6.62, 1.88, 19.05], [-8.28, 2.87, 7.21], [-6.63, 3.82, 7.43], [-6.62, 3.83, 9.39], [-8.28, 2.87, 10.3], [-8.28, -0.96, 11.68], [-6.62, 3.82, 12.97], [-8.28, 2.87, 14.29], [-8.3, -0.95, 15.68], [-6.62, 3.83, 16.86], [-8.34, 2.85, 18.37], [-8.17, -1.05, 19.18], [-3.32, -0.0, 7.21], [-1.66, 0.95, 7.43], [-1.65, 0.96, 9.39], [-3.31, 0.0, 10.3], [-3.31, 1.91, 11.68], [-1.66, 0.96, 12.97], [-3.31, 0.01, 14.31], [-3.3, 1.92, 15.69], [-1.62, 0.96, 16.91], [-3.39, 0.04, 18.63], [-3.2, 2.0, 19.21], [-4.97, 2.87, 7.21], [-3.31, 3.82, 7.43], [-3.31, 3.83, 9.39], [-4.97, 2.87, 10.3], [-4.97, 4.78, 11.68], [-3.31, 3.82, 12.97], [-4.97, 2.87, 14.29], [-4.95, 4.78, 15.68], [-3.34, 3.82, 16.9], [-4.91, 2.85, 18.37], [-5.08, 4.69, 19.18], [-0.0, 5.73, 7.21], [-13.25, -1.92, 7.43], [-13.25, -1.91, 9.39], [-14.9, -2.87, 10.3], [-0.0, 1.91, 11.68], [-13.25, -1.91, 12.97], [0.0, 5.73, 14.29], [-0.01, 1.9, 15.67], [-13.23, -1.93, 16.88], [-0.05, 5.69, 18.37], [-14.7, -1.12, 19.15], [-1.66, 2.87, 7.21], [-0.0, 3.82, 7.43], [-14.9, 0.96, 9.39], [-1.66, 2.87, 10.3], [-1.66, 4.78, 11.68], [0.0, 3.82, 12.97], [-1.66, 2.87, 14.3], [-1.67, 4.79, 15.69], [-0.02, 3.81, 16.88], [-1.5, 2.88, 18.56], [-1.69, 4.83, 19.17], [-6.6, 0.26, 30.88], [-6.66, 3.09, 31.21], [-6.63, 3.12, 29.26], [-5.13, 1.69, 29.26], [-8.12, 1.68, 29.26], [-6.64, 3.11, 27.31], [-6.61, 0.25, 27.08], [-5.13, 1.68, 25.43], [-8.13, 1.68, 25.43], [-6.63, 3.12, 25.24], [-5.14, 1.67, 23.31], [-8.11, 1.67, 23.31], [-6.63, 0.22, 23.33], [-6.63, 3.03, 21.34], [-5.18, 1.62, 21.26], [-8.08, 1.62, 21.25], [-12.56, 0.26, 30.88], [-12.62, 3.09, 31.21], [-12.59, 3.12, 29.26], [-11.09, 1.69, 29.26], [-14.08, 1.68, 29.26], [-12.6, 3.11, 27.31], [-12.58, 0.25, 27.08], [-11.1, 1.69, 25.34], [-14.08, 1.68, 25.29], [-12.6, 3.12, 25.18], [-11.1, 1.71, 23.2], [-14.06, 1.69, 23.13], [-12.59, 0.25, 23.23], [-12.5, 3.12, 21.22], [-10.85, 1.85, 21.05], [-13.94, 1.57, 20.99], [-9.58, 3.13, 30.88], [-9.64, 0.23, 31.21], [-9.61, 0.25, 29.26], [-8.11, -1.18, 29.26], [-11.1, -1.19, 29.26], [-9.62, 0.24, 27.31], [-9.6, 3.12, 27.08], [-8.13, -1.19, 25.37], [-11.13, -1.17, 25.33], [-9.62, 0.24, 25.21], [-8.13, -1.19, 23.24], [-11.11, -1.17, 23.19], [-9.61, 3.12, 23.3], [-9.57, 0.24, 21.28], [-8.11, -1.23, 21.05], [-11.23, -1.01, 21.02], [-3.62, 3.13, 30.88], [-3.68, 0.23, 31.21], [-3.64, 0.25, 29.26], [-2.15, 4.56, 29.26], [-5.14, 4.55, 29.26], [-3.66, 0.24, 27.31], [-3.63, 3.12, 27.08], [-2.13, 4.57, 25.33], [-5.13, 4.55, 25.37], [-3.64, 0.24, 25.21], [-2.15, 4.57, 23.19], [-5.12, 4.55, 23.24], [-3.64, 3.12, 23.3], [-3.69, 0.24, 21.28], [-2.03, 4.72, 21.02], [-5.14, 4.5, 21.05], [-0.64, 0.26, 30.88], [-0.7, 3.09, 31.21], [-0.66, 3.12, 29.26], [-14.08, -1.18, 29.26], [-2.16, 1.68, 29.26], [-0.68, 3.11, 27.31], [-0.65, 0.25, 27.08], [-14.09, -1.18, 25.29], [-2.15, 1.69, 25.34], [-0.66, 3.12, 25.17], [-14.1, -1.18, 23.13], [-2.16, 1.71, 23.2], [-0.66, 0.25, 23.23], [-0.75, 3.11, 21.22], [-14.21, -1.3, 20.99], [-2.41, 1.86, 21.05]], "largest_force_eV_per_A": 0.056}, "notes_on_the_results": {"warnings": ["Hf₃Al₃C₅ has few states at its Fermi level, which its faces, strain or doping can therefore move, and it's calculated without spin–orbit coupling."]}, "run_times": ["structure search with the learned potential PET-MAD and D3 (179 atoms): 515 s on 16 vCPUs (AMD EPYC).", "r²SCAN+rVV10 relaxation of a slab in our DFT code, 6 runs (80 to 179 atoms): 107 to 2,970 s each on 16 vCPUs (Intel Xeon).", "r²SCAN+rVV10 single point of a slab in our DFT code (179 atoms): 1,489 s on 60 vCPUs (AMD EPYC).", "r²SCAN+rVV10 single point of a slab in our DFT code, 3 runs (80 to 99 atoms): 253 to 590 s each on 16 vCPUs (Intel Xeon).", "r²SCAN+rVV10 single point of a slab in our DFT code, 2 runs (179 atoms): 487 to 707 s each on 60 vCPUs (AMD EPYC, Intel Xeon).", "r²SCAN+rVV10 relaxation of a slab in our DFT code (80 atoms): 514 s on 16 vCPUs (Intel Xeon).", "r²SCAN+rVV10 single point of a slab in our DFT code (80 atoms): 765 s on 16 vCPUs (Intel Xeon)."]}